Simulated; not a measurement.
{"material": "amorphous SiO₂/largely crystalline HfO₂ with an oxide layer of 75% Sc and 25% Mg", "family": "dipole layers between amorphous silica and largely crystalline hafnia", "design": {"dopant": "Mg", "codopant": "Sc", "share": 75}, "added_cations_1e14_per_cm2": {"Mg": 1.81, "Sc": 5.44}, "method": "Learned potentials made this structure. NEP89 quenched the two films, and PET-MAD relaxed them, and then, with every mass set to 25 u, melted the middle of the stack at 5000 K, held it at 3200 K for 4.5 ps, cooled it to 1400 K in 9 ps and then to 100 K, and relaxed it. r²SCAN at 500 eV (PAW, Γ point, dipole correction) then relaxed it for up to 12 steps, towards 0.12 eV/Å. Atoms tagged 0 stayed where the potentials put them, and those tagged 2 moved as one body. The undoped stacks' and crystalline oxides' values were calculated beforehand in the DFT code, with the same PAW files. A threshold shift is the vacuum step of a blank, which is the same stack with a layer of HfO₂, less this stack's.", "check_against_measurements": "This method missed its check: for six elements, differences between mean shifts were 0.32 V off, where 0.25 was allowed and predicting no change gives 0.44. That supports a large change's direction, and not its size. The other quantities are unchecked. Measured with Sc alone, in other stacks: −0.05 V for a whole film of its oxide, with fixed charge taken out (Adachi et al., ECS Transactions 11(4), 157, 2007).", "limits": "There is no silicon channel, gate metal or fixed charge, and the layer was put at the interface by hand. The potentials have no explicit long-range electrostatics. PET-MAD's energies favour large dipoles more than r²SCAN's do, so it probably exaggerates differences between layers. The slab's free faces can set its gap. The melt's height is fixed by an assumed volume for each oxide, which the added thickness mostly repeats.", "note": "This is one small glass. Its step scatters from glass to glass by 0.6 to 1.2 V, depending on the layer, so only the mean of many is a prediction. A state's shares are as the DFT code divides it among the atoms, and another division would give other shares.", "zero_of_the_shifts": "The blank only adds HfO₂ to HfO₂, which should shift nothing, yet its vacuum step lies 0.26 ± 0.05 V from that of the stack with no layer, for an unknown cause. So the zero of these shifts is unsure by about that much, and those from the blank were mostly more negative than the measured ones. This layer's mean shift is negative from the blank and positive from the stack with no layer, so the calculation doesn't show which way it moves a threshold.", "threshold_shift_of_all_cells_V": {"mean": -0.183, "standard_error": 0.07, "cells": 128, "mean_from_the_stack_with_no_layer": 0.082}, "r2SCAN": {"vacuum_step_hafnia_less_silica_eV": 0.058, "slab_gap_eV": 3.295, "highest_filled_state_shares": {"O": 0.95, "Si": 0.0, "Hf": 0.04, "Sc": 0.01, "Mg": 0.0}, "lowest_empty_state_shares": {"O": 0.54, "Si": 0.45, "Hf": 0.0, "Sc": 0.0, "Mg": 0.0}, "threshold_shift_V": -1.703, "largest_force_left_eV_per_angstrom": 0.206, "dopants": {"Mg": {"effective_coordination_number": 4.56, "oxygen_bond_angstrom": 2.022, "share_of_its_oxygens_on_Si": 0.4, "share_of_its_oxygens_on_Hf": 0.5}, "Sc": {"effective_coordination_number": 5.26, "oxygen_bond_angstrom": 2.089, "share_of_its_oxygens_on_Si": 0.32, "share_of_its_oxygens_on_Hf": 0.72}}, "Si_O_Si_bridges": 41, "oxygens_on_one_Si": 13, "O_O_bonds": 0}, "structure_from_the_learned_potentials": {"cell_angstrom": [10.5, 10.5, 29.0], "elements": "O O O O O O Si Si Si O O O Si O Si Si Si Si O O O O O Si O O O Si O O Si O O O Si O O O Si O O Si O O O O O Si Si O Si O O O O O Si O O Si O Si O Si Si Si O O Si O O O O Hf Hf O Hf Hf O O Hf O O O Hf O O O O O O O Hf O Hf O O O O O Hf Hf O O O Hf Hf Hf O Hf O Hf O O O Hf O Hf O O O O O Hf O O O O O Hf O O Hf O Hf O O O Hf O O Hf Hf O Sc Sc Mg O Sc Sc Sc Mg O Sc O O O O O O O O O", "tags": "1100110000001101000110000111010110110110110000010000101110000101010101111222211212222121212221212122212221121111211212122121111222121111111122121111111111111111111", "positions_angstrom": [[0.324, 5.146, 12.56], [4.06, 8.041, 10.679], [2.245, 6.961, 6.207], [9.739, 0.756, 5.42], [0.685, 1.087, 11.103], [7.607, 10.33, 10.012], [4.377, 3.445, 6.988], [8.325, 4.834, 6.768], [2.793, 5.748, 7.135], [3.972, 4.904, 6.356], [1.731, 2.239, 9.058], [9.006, 8.667, 5.748], [5.489, 7.872, 14.517], [2.679, 7.138, 12.659], [6.05, 4.673, 8.996], [7.078, 0.326, 11.558], [5.438, 9.182, 6.824], [8.047, 7.608, 6.545], [8.058, 1.578, 7.191], [2.284, 2.855, 11.846], [4.748, 8.688, 13.263], [2.16, 9.079, 7.957], [0.265, 2.458, 6.997], [9.608, 6.411, 8.779], [4.755, 3.789, 8.548], [6.806, 3.911, 10.15], [0.937, 2.274, 14.224], [0.988, 10.071, 11.511], [3.973, 8.956, 6.149], [8.471, 4.205, 12.05], [6.451, 1.424, 7.069], [7.252, 1.905, 11.843], [5.491, 1.019, 15.971], [10.213, 9.863, 7.627], [9.843, 4.746, 11.397], [0.07, 3.6, 10.474], [1.187, 9.284, 5.55], [5.672, 6.203, 9.521], [4.309, 2.067, 15.531], [9.506, 5.06, 7.881], [9.472, 5.997, 10.338], [2.338, 2.854, 13.502], [5.422, 9.258, 8.468], [1.712, 4.614, 7.607], [3.032, 2.526, 6.874], [6.487, 8.022, 6.418], [5.645, 2.652, 6.356], [4.373, 7.091, 9.503], [9.346, 2.083, 6.331], [3.34, 6.514, 8.448], [2.411, 8.58, 6.422], [6.914, 4.845, 7.615], [7.692, 9.891, 12.656], [8.411, 7.38, 8.154], [0.607, 9.26, 10.154], [10.468, 9.89, 12.779], [1.245, 2.505, 10.624], [0.404, 7.352, 8.551], [8.251, 6.157, 5.832], [1.647, 2.975, 7.629], [6.047, 0.08, 6.265], [3.493, 8.421, 12.256], [5.942, 1.275, 8.602], [7.017, 3.534, 11.753], [10.173, 9.781, 6.006], [6.064, 10.434, 9.487], [8.738, 3.546, 5.847], [5.472, 0.068, 10.996], [0.667, 8.96, 8.571], [2.673, 4.339, 14.043], [0.095, 1.694, 17.575], [5.718, 8.746, 15.907], [8.979, 6.956, 19.494], [2.025, 4.45, 22.048], [9.022, 4.443, 22.054], [0.274, 0.308, 21.756], [0.279, 7.033, 23.149], [7.258, 8.007, 19.469], [5.603, 9.503, 19.732], [7.276, 5.558, 21.769], [9.104, 0.355, 18.326], [7.276, 0.309, 21.763], [5.528, 5.889, 23.58], [0.258, 3.03, 21.565], [3.775, 1.78, 23.149], [0.476, 4.284, 17.687], [2.023, 0.64, 23.566], [3.724, 9.871, 17.918], [5.522, 3.078, 23.533], [5.299, 1.7, 19.009], [2.034, 8.333, 23.512], [3.792, 8.282, 21.56], [0.27, 1.781, 23.148], [2.056, 9.183, 19.943], [3.783, 7.035, 23.148], [1.651, 6.446, 15.914], [9.029, 8.33, 23.526], [8.993, 4.181, 19.716], [2.029, 5.893, 23.572], [2.017, 3.08, 23.515], [5.529, 9.695, 22.044], [0.167, 8.185, 19.501], [9.025, 0.635, 23.574], [3.778, 0.309, 21.754], [5.533, 8.331, 23.524], [7.25, 2.901, 19.413], [3.88, 8.337, 19.412], [5.528, 4.444, 22.056], [2.511, 9.708, 11.976], [3.699, 2.963, 19.424], [1.237, 6.73, 18.885], [5.647, 0.135, 17.754], [5.52, 0.635, 23.571], [6.99, 4.153, 17.869], [3.761, 6.9, 18.045], [7.273, 1.781, 23.156], [8.759, 4.248, 16.1], [9.024, 9.694, 22.046], [5.257, 3.414, 15.522], [9.032, 5.888, 23.578], [3.783, 3.03, 21.567], [5.559, 6.964, 19.836], [3.78, 5.557, 21.764], [1.962, 0.401, 17.549], [5.522, 4.128, 19.964], [7.482, 1.554, 17.752], [9.382, 7.149, 16.791], [9.016, 3.078, 23.531], [7.271, 3.028, 21.57], [2.027, 9.699, 22.04], [8.942, 9.518, 19.925], [0.275, 5.556, 21.763], [2.171, 5.628, 17.6], [1.985, 4.145, 19.957], [0.32, 3.012, 19.349], [9.065, 9.415, 15.222], [10.45, 7.473, 14.014], [2.08, 1.678, 19.204], [10.326, 0.442, 14.551], [3.753, 4.298, 17.943], [0.273, 8.28, 21.563], [7.281, 7.035, 23.155], [7.714, 8.13, 16.208], [7.282, 8.279, 21.565], [8.887, 8.412, 13.353], [8.811, 5.514, 17.858], [0.373, 8.06, 15.861], [0.243, 9.579, 18.001], [10.355, 3.172, 15.971], [7.238, 2.905, 16.132], [5.395, 5.58, 18.372], [4.718, 4.706, 14.063], [9.11, 1.704, 19.738], [1.468, 6.139, 13.804], [7.471, 9.474, 17.814], [5.869, 4.079, 12.667], [7.178, 7.618, 14.265], [3.586, 1.925, 14.061], [4.838, 6.46, 14.763], [9.027, 1.746, 15.35], [1.212, 10.178, 15.711], [3.105, 1.817, 16.63], [7.012, 6.799, 17.697]]}, "structure_after_r2SCAN": {"cell_angstrom": [10.5, 10.5, 29.0], "elements": "O O O O O O Si Si Si O O O Si O Si Si Si Si O O O O O Si O O O Si O O Si O O O Si O O O Si O O Si O O O O O Si Si O Si O O O O O Si O O Si O Si O Si Si Si O O Si O O O O Hf Hf O Hf Hf O O Hf O O O Hf O O O O O O O Hf O Hf O O O O O Hf Hf O O O Hf Hf Hf O Hf O Hf O O O Hf O Hf O O O O O Hf O O O O O Hf O O Hf O Hf O O O Hf O O Hf Hf O Sc Sc Mg O Sc Sc Sc Mg O Sc O O O O O O O O O", "tags": "1100110000001101000110000111010110110110110000010000101110000101010101111222211212222121212221212122212221121111211212122121111222121111111122121111111111111111111", "positions_angstrom": [[0.372, 5.07, 12.447], [4.02, 8.088, 10.611], [2.245, 6.961, 6.207], [9.739, 0.756, 5.42], [0.526, 1.131, 11.067], [7.598, 10.3, 9.988], [4.377, 3.445, 6.988], [8.325, 4.834, 6.768], [2.793, 5.748, 7.135], [3.972, 4.904, 6.356], [1.731, 2.239, 9.058], [9.006, 8.667, 5.748], [5.4, 7.858, 14.272], [2.452, 7.365, 12.527], [6.05, 4.673, 8.996], [7.078, 0.362, 11.518], [5.438, 9.182, 6.824], [8.047, 7.608, 6.545], [8.058, 1.578, 7.191], [2.204, 2.906, 11.711], [4.679, 8.764, 13.094], [2.16, 9.079, 7.957], [0.265, 2.458, 6.997], [9.608, 6.411, 8.779], [4.755, 3.789, 8.548], [6.855, 3.923, 10.112], [0.726, 2.342, 13.967], [0.95, 10.131, 11.439], [3.973, 8.956, 6.149], [8.454, 4.246, 12.055], [6.451, 1.424, 7.069], [7.301, 1.933, 11.756], [5.256, 0.896, 15.524], [10.213, 9.863, 7.627], [9.81, 4.745, 11.345], [-0.05, 3.602, 10.352], [1.187, 9.284, 5.55], [5.661, 6.196, 9.529], [4.092, 2.012, 15.369], [9.506, 5.06, 7.881], [9.435, 6.032, 10.337], [2.163, 2.908, 13.357], [5.422, 9.258, 8.468], [1.712, 4.614, 7.607], [3.032, 2.526, 6.874], [6.487, 8.022, 6.418], [5.645, 2.652, 6.356], [4.366, 7.088, 9.498], [9.346, 2.083, 6.331], [3.34, 6.514, 8.448], [2.411, 8.58, 6.422], [6.914, 4.845, 7.615], [7.692, 9.972, 12.641], [8.411, 7.38, 8.154], [0.575, 9.282, 10.122], [10.45, 9.792, 12.663], [1.133, 2.523, 10.559], [0.404, 7.352, 8.551], [8.251, 6.157, 5.832], [1.647, 2.975, 7.629], [6.047, 0.08, 6.265], [3.397, 8.556, 12.134], [5.942, 1.275, 8.602], [7.03, 3.542, 11.71], [10.173, 9.781, 6.006], [6.053, 10.431, 9.477], [8.738, 3.546, 5.847], [5.473, 0.118, 10.978], [0.667, 8.96, 8.571], [2.571, 4.373, 13.897], [-0.131, 1.671, 17.159], [5.653, 8.71, 15.655], [8.696, 6.824, 19.21], [1.737, 4.434, 21.493], [8.734, 4.427, 21.499], [-0.014, 0.292, 21.201], [-0.009, 7.017, 22.594], [6.951, 7.88, 19.017], [5.324, 9.367, 19.207], [6.988, 5.542, 21.214], [8.862, 0.313, 17.845], [6.988, 0.293, 21.208], [5.24, 5.873, 23.025], [-0.03, 3.014, 21.01], [3.487, 1.764, 22.594], [0.142, 4.335, 17.281], [1.736, 0.624, 23.011], [3.507, 9.671, 17.395], [5.234, 3.062, 22.978], [5.094, 1.571, 18.582], [1.746, 8.317, 22.957], [3.504, 8.266, 21.005], [-0.018, 1.765, 22.593], [1.778, 9.419, 19.302], [3.495, 7.019, 22.593], [1.434, 6.463, 15.734], [8.741, 8.314, 22.971], [8.739, 4.128, 19.241], [1.741, 5.877, 23.017], [1.729, 3.064, 22.96], [5.241, 9.679, 21.489], [-0.19, 8.028, 18.936], [8.737, 0.619, 23.019], [3.49, 0.293, 21.199], [5.245, 8.315, 22.969], [6.898, 2.725, 18.93], [3.512, 8.162, 18.866], [5.24, 4.428, 21.502], [2.516, 9.9, 11.811], [3.456, 2.836, 18.819], [1.479, 6.927, 18.792], [5.438, -0.083, 17.253], [5.232, 0.619, 23.016], [6.785, 4.003, 17.416], [3.628, 6.792, 17.435], [6.985, 1.765, 22.601], [8.497, 4.28, 15.652], [8.736, 9.678, 21.492], [5.044, 3.353, 15.317], [8.744, 5.872, 23.023], [3.495, 3.014, 21.012], [5.276, 6.837, 19.308], [3.492, 5.541, 21.209], [1.74, 0.208, 17.448], [5.22, 4.042, 19.411], [7.21, 1.396, 17.256], [9.376, 7.212, 16.79], [8.728, 3.062, 22.976], [6.983, 3.012, 21.016], [1.739, 9.683, 21.485], [8.735, 9.449, 19.41], [-0.013, 5.54, 21.208], [1.955, 5.584, 17.413], [1.725, 4.176, 19.353], [0.037, 2.959, 18.886], [9.001, 9.356, 15.008], [10.233, 7.34, 13.86], [1.76, 1.654, 18.905], [10.198, 0.437, 14.355], [3.495, 4.26, 17.425], [-0.015, 8.264, 21.008], [6.993, 7.019, 22.6], [7.678, 8.005, 15.911], [6.994, 8.263, 21.01], [8.819, 8.356, 13.098], [8.585, 5.344, 17.529], [0.242, 8.131, 15.65], [-0.014, 9.498, 17.512], [10.103, 3.235, 15.576], [7.045, 2.824, 15.698], [5.176, 5.464, 17.813], [4.594, 4.673, 13.907], [8.798, 1.642, 19.263], [1.408, 6.189, 13.696], [7.291, 9.344, 17.417], [5.845, 4.039, 12.601], [7.068, 7.565, 13.977], [3.302, 1.896, 13.944], [4.687, 6.47, 14.46], [8.809, 1.744, 15.005], [1.136, 10.228, 15.438], [3.055, 1.788, 16.636], [6.873, 6.636, 17.231]]}, "run_times": ["melt and quench of 2 cells with the learned potential PET-MAD, 64 runs (163 atoms): 2,967 to 6,470 s each on 4 vCPUs (AMD EPYC, Intel Xeon).", "r²SCAN relaxation, 128 runs (163 atoms): 99 to 826 s each on 16 vCPUs (AMD EPYC, Intel Xeon).", "HSE06 single point, 4 runs (163 atoms): 669 to 952 s each on 16 vCPUs (Intel Xeon)."]}